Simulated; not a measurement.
{"formula": "YbPd", "space_group": "Pm-3m", "property": "altermagnetism and spin splitting", "method": {"name": "r²SCAN", "program": "dft", "known_error": "Its classing of a given order agreed with a second analysis for all 137 antiferromagnets in our tests, so it is as sure as the calculated order and structure."}, "notes": ["These values belong to the calculated collinear order, which may well not be the real one, and another order would have others.", "The values leave out spin–orbit coupling.", "The remaining notes are on the crystal's structure and ground state.", "A real form can lie above another if it is made at high pressure or temperature. DFT can also misrank two forms, as r²SCAN puts rutile above anatase, and hcp Co above bcc.", "r²SCAN binds trivalent Yb too weakly, by about 0.6 eV for each Yb atom beyond its usual error, and divalent YbCl₂ by 0.4, in our tests against measurement. It also puts Yb's filled 4f levels too high, which narrows the gap of a compound of divalent Yb or closes it."], "caution": "The crystal's structure or ground state is in some doubt; see the notes after the results.", "structure": {"cell": {"a": 3.466}, "sites": [["Yb", "1a", 0, 0, 0], ["Pd", "1b", 0.5, 0.5, 0.5]], "relaxed_in": "r²SCAN", "starting_structure": "a measured one from the Crystallography Open Database"}, "values": {"is_altermagnet": false, "largest_spin_moment_within_a_sphere_μB": 0.33}, "ground_state": {"method": "r²SCAN", "program": "dft", "energy_above_hull_meV_per_atom": 16, "magnetic_order": "antiferromagnetic", "kind_of_order_is_decided_in_this_method": false}, "notes_on_the_results": {"notes": ["In the calculated order, spins are opposed in 2/3 of the Yb–Yb pairs at 3.47 Å and in 2/3 at 4.90 Å. The real crystal's pattern can be another.", "It isn't an altermagnet, since a translation takes one spin's atoms to the other's, which makes the two spins' bands the same at every k-point. None of the orders that were searched is one.", "The remaining notes are on the crystal's structure and ground state.", "The crystal lies 16 meV per atom above another structure of this formula, one built by analogy with a form of YPd, in space group Cmcm.", "The magnetic order is undecided, since the lowest states are too close to rank with confidence. DFT often gives a metal weak moments that the real one lacks, so this one's may not be real.", "Spin–orbit coupling takes the ground state's density of states at the Fermi level from 2.22 to 4.00 per eV per atom. So large a change may come from a sharp peak, and is then unreliable.", "Spin–orbit coupling takes the ground state's largest spin moment from 0.32 to 0.21 μB."]}}